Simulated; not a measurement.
{"formula": "Cs2RbPb2I7", "space_group": "I4/mmm", "property": "electric field gradients and quadrupole couplings", "method": {"name": "r²SCAN+rVV10", "program": "dft", "known_error": "In our tests on 74 crystals, 83 quadrupole couplings of various elements lay typically 10% from the measured ones, and within 25% four times in five, though small ones can be far off."}, "notes": ["The gradients are for atoms at rest. Vzz is the tensor's principal value of largest size. A coupling is the size of eQVzz/h, for the isotope's tabulated quadrupole moment Q (Stone, IAEA, INDC(NDS)-0833, 2021). A site's number counts its element's sites in the structure's order.", "Spin–orbit coupling is left out, which can move the gradients at and beside Pb and I. In our tests it moved some heavy elements' by next to nothing, and Bi's in Bi₂Se₃ by over half.", "We haven't compared a gradient at Pb with measurement, so the known error doesn't cover it.", "The remaining notes are on the crystal's structure and ground state.", "Without spin–orbit coupling, the gap in r²SCAN+rVV10 of a halide of Tl or Pb is typically about 10% too narrow.", "With spin–orbit coupling a gap in r²SCAN+rVV10 is usually too narrow, so it needn't be nearer the real one than the gap without."], "structure": {"cell": {"a": 6.237, "c": 31.193}, "sites": [["Cs", "4e", 0, 0, 0.1762], ["Rb", "2a", 0, 0, 0], ["Pb", "4e", 0, 0, 0.3972], ["I", "2b", 0, 0, 0.5], ["I", "4e", 0, 0, 0.297], ["I", "8g", 0, 0.5, 0.0934]], "relaxed_in": "r²SCAN+rVV10", "starting_structure": "a calculated one from the Alexandria database"}, "values": {"sites": {"Cs": {"Vzz_1e21_V_per_m2": -2.69, "asymmetry": 0.0, "isotope": "133Cs", "quadrupole_coupling_size_MHz": 0.223, "highest_NQR_line_MHz": 0.048}, "Rb": {"Vzz_1e21_V_per_m2": 0.53, "asymmetry": 0.0, "isotope": "87Rb", "quadrupole_coupling_size_MHz": 1.72, "highest_NQR_line_MHz": 0.859}, "Pb": {"Vzz_1e21_V_per_m2": -5.16, "asymmetry": 0.0}, "I1": {"Vzz_1e21_V_per_m2": 28.6, "asymmetry": 0.0, "Vzz_axis": "along c (towards a neighbouring Pb)", "isotope": "127I", "quadrupole_coupling_size_MHz": 476, "highest_NQR_line_MHz": 143}, "I2": {"Vzz_1e21_V_per_m2": 20.1, "asymmetry": 0.0, "Vzz_axis": "along c (towards a neighbouring Pb)", "isotope": "127I", "quadrupole_coupling_size_MHz": 334, "highest_NQR_line_MHz": 100}, "I3": {"Vzz_1e21_V_per_m2": 29.8, "asymmetry": 0.13, "Vzz_axis": "at right angles to c (towards a neighbouring Pb)", "isotope": "127I", "quadrupole_coupling_size_MHz": 496, "highest_NQR_line_MHz": 148}}}, "ground_state": {"method": "r²SCAN+rVV10", "program": "dft", "energy_above_hull_meV_per_atom": 67, "magnetic_order": "none"}, "notes_on_the_results": {"notes": ["By Löwdin's projections, I1's p orbital along the axis of Vzz holds 1.63 electrons, and the two across it 1.93 each on average; I2's p orbital along the axis of Vzz holds 1.67 electrons, and the two across it 1.88 each on average; I3's p orbital along the axis of Vzz holds 1.60 electrons, and the two across it 1.88 each on average. These counts move charge from anions to cations, so they compare only between sites with like neighbours, and to about 0.03 electron. In our tests such counts followed large changes of a gradient, but not always those of about 10%.", "The remaining notes are on the crystal's structure and ground state.", "The crystal's relaxation began in space group C2/m with 12 atoms in the primitive cell, and ended within 0.03 Å of the higher symmetry of space group I4/mmm."]}, "run_times": {"this_property": ["r²SCAN+rVV10 single point with electric field gradients (12 atoms, 75 k-points): 28 s on 16 vCPUs (Intel Xeon).", "r²SCAN+rVV10 single point (12 atoms, 75 k-points): 31 s on 16 vCPUs (Intel Xeon).", "Together these used 16 vCPU-minutes."]}}